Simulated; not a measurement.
{"formula": "Ag3BiF6", "space_group": "P2_1/c", "property": "refractive index and optical absorption", "method": {"name": "r²SCAN by independent particles, moved to HSE06's gap, without excitons, local fields, phonons or spin–orbit coupling", "program": "dft", "known_error": "In our tests on 54 crystals with direct gaps over 1.2 eV, it missed the refractive index measured below the gap by 3% on average, while Abbe numbers were about a quarter too high, and absorption near the edge was often only half the measured."}, "notes": ["If p, d or f levels of Bi form a band edge, spin–orbit coupling mixes them, which can brighten a weak or forbidden transition, though not one that parity forbids, and can shrink the spread between polarisations.", "The onsets share the error of HSE06's gap. In our tests on 56 compounds of Tl, Pb or Bi, HSE06 without spin–orbit coupling missed the measured gap by 0.5 eV on average, and was usually too wide.", "The remaining notes are on the crystal's structure and ground state.", "r²SCAN puts Cu's and Ag's filled d levels too high, so such a compound's gap is typically 1 to 2 eV too narrow, and can close.", "With spin–orbit coupling a gap in r²SCAN is usually too narrow, so it needn't be nearer the real one than the gap without."], "caution": "Some of these results are doubtful; see the notes after them.", "structure": {"cell": {"a": 5.985, "b": 6.284, "c": 9.808, "beta": 120.28}, "sites": [["Ag", "2a", 0, 0, 0], ["Ag", "4e", 0.1993, 0.076, 0.7382], ["Bi", "2d", 0.5, 0, 0.5], ["F", "4e", 0.1308, 0.1731, 0.4415], ["F", "4e", 0.2355, 0.7141, 0.4044], ["F", "4e", 0.4152, 0.0912, 0.2545]], "relaxed_in": "r²SCAN", "starting_structure": "a calculated one from the Alexandria database"}, "values": {"refractive_index_at_long_wavelengths": 1.78, "electronic_permittivity": 3.16, "refractive_index_at_589_nm": 1.82, "refractive_index_at_589_nm_by_polarisation": {"at 8° from c": 1.8, "along b": 1.82, "nearly perpendicular to the bc plane": 1.83}, "birefringence_at_long_wavelengths": 0.02, "birefringence_at_589_nm": 0.025, "abbe_number": 27, "onset_of_direct_absorption_at_1_per_μm_eV": 4.25, "onset_above_band_gap_eV": 0.32, "onset_of_direct_absorption_at_10_per_μm_eV": 4.53, "direct_absorption_at_589_nm_per_μm": 0, "efficiency_of_an_ideal_solar_cell_0.5_μm_thick_by_direct_absorption_percent": 0.0}, "ground_state": {"method": "r²SCAN", "program": "dft", "energy_above_hull_meV_per_atom": 55, "magnetic_order": "none"}, "notes_on_the_results": {"notes": ["Every transition is moved up by 1.31 eV, which makes the least direct gap 4.22 eV, as in HSE06. The band gap in HSE06 is 3.93 eV, and without phonons nothing is absorbed between the two.", "The transition across r²SCAN's least direct gap, at Γ, is forbidden or nearly so: its Kane energy 2|p|²/m is under 0.01 eV. The first transition at that point whose mean Kane energy is 1 eV or more lies 2.82 eV higher.", "Some polarisation reaches 1 per μm at 4.23 eV, and at 4.39 eV all of them do, a spread of 0.16 eV. The first polarisation lies along b and the last at 15° from c, 90° apart.", "Up to 11 eV, the mean ε₂, smoothed by 0.1 eV, has peaks of 1.8 at 4.9 eV, 2.6 at 6.2 eV, 2.9 at 8.1 eV and 2.6 at 10.3 eV.", "Spin–orbit coupling, which is left out, narrows the least direct gap by 0.06 eV, and may move the onsets by as much."]}, "run_times": {"this_property": ["HSE06 single point with band energies (20 atoms, 36 k-points, bands at 8 k-points): 42 s on 16 vCPUs (AMD EPYC).", "r²SCAN single point with independent-particle optics (20 atoms, 60 k-points, 180 bands, k·p interpolation between the k-points): 90 s on 4 vCPUs (AMD EPYC).", "r²SCAN single point with independent-particle optics (20 atoms, 60 k-points, 1 k-point for the optics, 34 empty bands): 26 s on 4 vCPUs (AMD EPYC).", "Together these used 19 vCPU-minutes."]}}